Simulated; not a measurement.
{"formula": "SrCmIO6", "space_group": "P-31c", "property": "refractive index and optical absorption", "method": {"name": "r²SCAN by independent particles, moved to HSE06's gap, without excitons, local fields, phonons or spin–orbit coupling", "program": "dft", "known_error": "We have no test on magnets, and in our tests on 54 other crystals with direct gaps over 1.2 eV, it missed the refractive index measured below the gap by 3% on average."}, "notes": ["In a magnet one shift for all transitions is crude, and those within an ion's own shell, which colour many such crystals, are missing. If p, d or f levels of Cm and I form a band edge, spin–orbit coupling mixes them, which can brighten a weak or forbidden transition, though not one that parity forbids, and can shrink the spread between polarisations. r²SCAN misplaces the f levels of Cm, so the transitions from or to them are unreliable.", "Spin–orbit coupling, which is left out, narrows the band gap by an estimated 0.39 eV, and may move the onsets by as much.", "The onsets share the error of HSE06's gap. We have no test on such magnets, and in our tests on four magnetic dioxides of actinides HSE06 missed the measured gap by 0.3 eV on average.", "The remaining notes are on the crystal's structure and ground state.", "Nearly all the compounds of Cm from which the hull is built are copies of like elements' compounds, so a missing competing phase is likelier than usual.", "The gap in r²SCAN is typically 20 to 30% too narrow, by our tests.", "With spin–orbit coupling a gap in r²SCAN is usually too narrow, so it needn't be nearer the real one than the gap without.", "r²SCAN can choose the wrong magnetic order, or give one to a crystal that really has none."], "caution": "Some of these results are doubtful; see the notes after them.", "values": {"refractive_index_at_long_wavelengths": 1.83, "electronic_permittivity": 3.37, "refractive_index_at_589_nm": 1.87, "refractive_index_at_589_nm_by_polarisation": {"across c": 1.9, "along c": 1.79}, "birefringence_at_long_wavelengths": 0.1, "birefringence_at_589_nm": 0.109, "abbe_number": 38, "onset_of_direct_absorption_at_1_per_μm_eV": 4.18, "onset_above_band_gap_eV": 0.55, "onset_of_direct_absorption_at_10_per_μm_eV": 4.73, "direct_absorption_at_589_nm_per_μm": 0, "efficiency_of_an_ideal_solar_cell_0.5_μm_thick_by_direct_absorption_percent": 0.0}, "structure": {"cell": {"a": 5.764, "c": 9.795}, "sites": [["Sr", "2b", 0, 0, 0], ["Cm", "2c", "1/3", "2/3", 0.25], ["I", "2d", "2/3", "1/3", 0.25], ["O", "12i", 0.0598, 0.4001, 0.641]], "relaxed_in": "r²SCAN", "starting_structure": "a guess, made by putting other elements into another crystal's structure, with its cell estimated from like compounds, by learned potentials and a fit to DFT's volumes"}, "ground_state": {"method": "r²SCAN", "program": "dft", "energy_above_hull_meV_per_atom": 27, "magnetic_order": "antiferromagnetic"}, "notes_on_the_results": {"notes": ["Every transition is moved up by 1.45 eV, which makes the least direct gap 3.75 eV, as in HSE06. The band gap in HSE06 is 3.63 eV, and without phonons nothing is absorbed between the two.", "The transition across r²SCAN's least direct gap is forbidden or nearly so: its Kane energy 2|p|²/m is under 0.01 eV. The first transition at that point whose mean Kane energy is 1 eV or more lies 2.31 eV higher.", "Direct absorption that is under 1 per μm, but can still matter in a thick piece, begins at the least direct gap of 3.75 eV.", "Some polarisation reaches 1 per μm at 4.00 eV, and at 4.22 eV all of them do, a spread of 0.22 eV. By axis, it is first reached at 4.19 eV across c and 4.01 eV along c.", "Up to 11 eV, the mean ε₂, smoothed by 0.1 eV, has peaks of 1.3 at 5.2 eV and 1.8 at 6.8 eV.", "The order of its spins splits polarisations that the given structure makes alike, so the spread of the onsets is unsure, and the birefringence may owe something to that order.", "The remaining notes are on the crystal's structure and ground state.", "The ground state's band edges weren't searched for again with spin–orbit coupling, so its gap with that may be too wide."]}, "run_times": {"this_property": ["HSE06 single point with band energies (36 atoms, 16 k-points, bands at 4 k-points, spin-polarised): 6.5 min on 32 vCPUs (Intel Xeon).", "r²SCAN single point with independent-particle optics, 2 runs (36 atoms, 96 k-points, spin-polarised): 4.7 min (1 k-point for the optics, 121 empty bands) and 98 min (184 empty bands, k·p interpolation between the k-points) on 16 vCPUs (Intel Xeon).", "Together these used 31 vCPU-hours."]}}